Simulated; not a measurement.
{"formula": "Cu2MgSiTe3S", "space_group": "Cm", "property": "point defect", "of": {"defect": "N on Te's site", "site": ["Te", "4b", 0.1253, 0.2365, 0.7413]}, "method": {"name": "r²SCAN+rVV10 supercell at one k-point, searched from several starting structures in PBEsol, corrected for its size, and set against HSE06's band edges", "program": "VASP 6.6.1, with our DFT code for the band edges and the permittivity, and pydefect 0.10.1 for the correction", "known_error": "Twenty-four acceptors' levels were 0.26 eV from measured ones on average, and mostly too deep, and localised holes were up to 0.8 eV too deep; formation energies were 0.5 eV off for Schottky and Frenkel pairs, nearly all in halides, and a like calculation of neutral oxygen vacancies was 0.8 eV off."}, "notes": ["Only the nearest neighbours are listed, so longer bonds may be left out.", "The remaining notes are on the crystal's structure and ground state.", "r²SCAN+rVV10 puts Cu's and Ag's filled d levels too high, so such a compound's gap is typically 0.6 to 1.1 eV too narrow, and can close."], "caution": "Some of these results are doubtful; see the notes after them.", "structure": {"cell": {"a": 8.384, "b": 8.391, "c": 6.968, "beta": 125.8}, "sites": [["Cu", "4b", 0, 0.225, 0], ["Mg", "2a", 0.4545, 0, 0.4455], ["Si", "2a", 0.0048, 0, 0.4664], ["Te", "2a", 0.6314, 0, 0.2041], ["Te", "4b", 0.1253, 0.2365, 0.7413], ["S", "2a", 0.0916, 0, 0.2256]], "relaxed_in": "r²SCAN+rVV10", "starting_structure": "a calculated one from the Open Quantum Materials Database"}, "values": {"host_band_gap_eV": 1.72, "stable_charges": [0, -1], "further_charges_may_be_stable": true, "transition_levels": [{"charges": "0/-1", "above_valence_band_eV": 0.21, "below_conduction_band_eV": 1.51}], "formation_energy_with_fermi_level_at_valence_band_top_eV": {"0": 3.2, "-1": 3.41}, "formation_energy_with_fermi_level_in_mid_gap_eV": 2.55, "growth_for_these_energies": {"favours_the_defect": "most", "chemical_potentials_from_elements_at_0_K_eV": {"N": -2.33, "Te": -0.15}, "in_equilibrium_with": ["the phases into which the crystal would decompose, in its place", "solid Cu₄Si from our own calculations", "solid Si₂Te₃ from our own calculations", "solid Cu₃SiTe₄ from Alexandria", "solid Si₃N₄ from the Materials Project"]}, "unpaired_electrons": {"0": 1, "-1": 0}}, "ground_state": {"method": "r²SCAN+rVV10", "program": "our DFT code", "energy_above_hull_meV_per_atom": 87, "magnetic_order": "none"}, "notes_on_the_results": {"notes": ["Charges from +1 to −1 were calculated, in a supercell of 48 atoms whose images lie 10.9 Å apart. There, at one mean-value k-point, away from Γ, VASP relaxed ten defect structures with PBEsol, and then, with r²SCAN+rVV10, the best at each charge that the defect held. A relaxation stops, often at its first step in the second functional, once it is predicted to gain under 4 meV more in the first or 8 meV in the second, and that gain is counted. One that runs out of steps may have up to 50 meV left. The size correction (after Kumagai and Oba) uses a static permittivity of 9.8 to 10.7 by axis. Of two sites it is on the one that is lowest at a charge of −1, by 0.31 eV in PBEsol. Its other charges were started only there, and on another site its levels may differ.", "Aligned by the mean electrostatic potential, HSE06's valence-band top lies 0.47 eV below r²SCAN+rVV10's, and its conduction-band bottom 0.07 eV above r²SCAN+rVV10's, whose gap is 1.18 eV with the supercell's settings. These values leave out spin–orbit coupling, which narrows the ground state's gap by 0.08 eV. Unless it is said below, a deep level stays put while those edges move, so its depth changes by that edge's shift.", "At the level (0/−1) the hole is localised on a pair of Cu that were 3.08 Å apart, though it is at the point of spreading. Its energy is taken from the orbital that it empties, in the distorted cell with that orbital filled, since r²SCAN would spread it out, and moves with the valence-band top from r²SCAN to HSE06. In our tests holes that spread this far over their neighbours came out 0.2 to 0.3 eV too deep in a cell of the usual size. So this acceptor may really be shallow. It isn't known whether the defect can turn positive, since no starting structure put a second hole into the first one's distortion.", "At a charge of −1, it has 1 Si at 1.69 Å, 2 Cu at 1.95 to 1.99 Å and 1 Mg at 2.06 Å, where Te had 1 Si at 2.52 Å, 2 Cu at 2.57 Å and 1 Mg at 2.78 Å, and lies 0.4 Å off the site, and 2 Cu atoms have moved 0.8 to 1.0 Å towards the defect's site. At a charge of 0 the defect has the localised hole. It is shared by two Cu, which close from 3.08 to 2.75 Å and hold 30% and 26% of its orbital.", "These energies put the crystal 87 meV per atom above its competing phases of other formulas, so it is taken as level with them, which narrows the chemical potentials' range or fixes them.", "The following capture's numbers are only for information, and aren't settled, since the carrier is loosely trapped, and in GaN such a one's emission came out 0.8 eV too low. At a charge of 0 the defect can capture an electron from the conduction-band bottom, which frees 1.51 eV. The atoms then move, by 3.6 amu^½ Å in mass-weighted distance, and give 0.09 eV to phonons, so the emission peaks at 1.41 eV. Of that relaxation, 0.03 eV is the correction for the cell's size, mostly for the ions' polarisation beyond it. The motion and its forces are only those within the cell. They relax too little within the cell for the phonons' energy to be told from noise, but by a classical estimate the band is 0.16 eV wide at half its height at 300 K. As it came, that energy is 45 meV, for a Huang–Rhys factor of 2.1, which is only for information. The two states' parabolas cross 5.3 eV up, which is the classical barrier to capture without light. Any error in HSE06's gap passes into these energies.", "N₂ is taken as no richer than at 1000 K and 1 bar, and all else is at 0 K. No growth is in equilibrium with so unstable a crystal. Its own atoms' chemical potentials are on average 0.09 eV higher than those that are used, and one element's may be many times that, which would shift the formation energies, but not the levels."]}, "run_times": {"this_property": ["Our DFT code, r²SCAN single point, 2 runs (8 atoms): 10 s (60 k-points) and 24 s (200 k-points) on 4 vCPUs (AMD EPYC).", "Our DFT code, r²SCAN single point with band energies, 2 runs (8 atoms, 60 k-points): 10 s (bands at 21 k-points) and 30 s (bands at 106 k-points) on 4 vCPUs (AMD EPYC).", "Our DFT code, HSE06 single point with band energies (8 atoms, 75 k-points, bands at 5 k-points): 2.0 min on 16 vCPUs (AMD EPYC).", "Our DFT code, r²SCAN single point with band energies (8 atoms, 100 k-points, bands at 4 k-points): 13 s on 4 vCPUs (AMD EPYC).", "Our DFT code, r²SCAN DFPT Γ-point phonons, permittivity and Born charges with their ground state (8 atoms, 120 k-points, further k-points of its own for the field's response): 71 s on 16 vCPUs (AMD EPYC).", "pydefect, finite-size charge corrections, 13 runs: 2 to 3 s each on 4 vCPUs (AMD EPYC), summing to 32 s.", "Its runs, timed or not, include those on the perfect crystal, and any on an element, but not those behind its hull of competing phases."]}}